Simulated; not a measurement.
{"material": "ZrO2 with uncompensated vacancies on 1.56% of the O sites, as a (111) film at -2% biaxial strain", "wanted": "its permittivity, stiffness and piezoelectric constants", "series": ["ZrO2 with n uncompensated anion vacancies, in a cell of 32 formula units, as a (111) film at -2% strain: the number n changes", "Fluorite oxides with 1 uncompensated anion vacancy, in a cell of 32 formula units, as a (111) film at -2% strain: the host changes", "ZrO2 with 1 uncompensated anion vacancy, in a cell of 32 formula units, as a (111) film: the strain changes"], "method": "Plane-wave PAW DFT in our DFT code, at 0 K, in a neutral periodic cell of 32 formula units, Zr32O63, with a smooth cutoff centred at 570 eV (510 in HSE06). Structures were searched with the learned potential PET-MAD, and relaxed on the forces of r²SCAN+rVV10. Vacancies and guest anions are on the lowest sites that a search of each stress-free phase found. The search for the tetragonal phase leans against forms in which Hf and Zr lose their eighth bond, so such a form can lie lower. The film is a bulk cell with no surfaces, whose plane is held at this strain from the same composition's stress-free polar phase (positive is tensile). It can stretch and shear out of that plane. The other phases are clamped to that plane, each in the lowest of the orientations that fit it best. One that wasn't found may last in an orientation that fits less well. Values in r²SCAN, PBEsol and LDA are each relaxed again in that functional, on its own lattice. Gaps are between the last filled and the first empty level on four k-points that include Γ, after a search for lower electronic states, and HSE06's are on the r²SCAN+rVV10 structures. Optical permittivities and Born charges are by perturbation theory, on k-points that our DFT code refines. The ions' harmonic response, the stiffness and the Berry phases are by finite differences on the k-point (¼, ¼, ¼).", "definitions": "Permittivities are relative and at fixed strain, stiffnesses are at fixed field, and piezoelectric constants are the proper ones. All are those of one domain, with no part from moving walls, hopping defects or a change of phase. Axes 1, 2 and 3 are x, y and z, which lie along or near each cell's a, b and c. In the polar phase a is the long axis, and c points along the polarisation as counted from the fluorite structure. The tetragonal phase has a cell like the fluorite's, and its fourfold axis is that of its largest shift, which is usually a. d33f is along the normal of the film, with the plane across it clamped. A mean is a third of the trace. Stiffnesses are the slopes of the stress in the strained state, and C13 is that of σ3. The effective polar frequency is that at which one vibration with all the Born charges' strength would give the ions' part of the permittivity. The shifts are means along axis 3, for a field or a strain along it, and linearity is tested only there. Coordinations are Hoppe's effective ones.", "known_errors": ["Mean errors of r²SCAN+rVV10 against measurements at room temperature, with marks that were set beforehand: monoclinic and polar fluorites' static permittivity, 17% on 4 values (mark 25%); bulk yttria-stabilised zirconia's static permittivity, 21% on 4 values (mark 20%) and 44% on 1 change with doping, which misses; doped tetragonal and cubic films' static permittivity, 41% on 6 values (mark 25%), which misses; yttria-stabilised zirconia's optical permittivity, 9% on 1 value (mark 10%).", "For HfO2 and its alloys alone, the sizes were off by these amounts: static permittivity −31 to +145% (8 values).", "For ZrO2 and its alloys alone, the sizes were off by these amounts: static permittivity −11 to +27% (6 values); optical permittivity +9% (1 value).", "Laboratories differ by up to about half on these permittivities. Stiffnesses, piezoelectric constants, strained films and uncompensated vacancies weren't checked against measurements.", "Against denser k-meshes, in one or two doped cells, the semilocal permittivities, stiffnesses and e33 moved by 0.2% at most, and the shears' e by under 2%, but the one k-point splits tetragonal HfO2's two equal principal values by up to 6%.", "In 16 polar cells VASP, along our DFT code's patterns of shifts, differed on average by 2.9% in the ions' part of ε33, 3.7% in e33 and 0.6% in C33.", "In 3 doped hafnias, the standard deviation between two or three quasi-random arrangements was 0 to 2% in the monoclinic phase's mean static permittivity, 1 to 5% in the polar one's, 18 to 39% in the tetragonal one's and 7 to 43% in e33.", "In 5 doped zirconias, the standard deviation between two or three quasi-random arrangements was 0 to 1% in the monoclinic phase's mean static permittivity, 1 to 10% in the polar one's, 2 to 7% in the tetragonal one's and 3 to 32% in e33."], "phases": {"polar orthorhombic (Pca2₁)": {"mean_static_permittivity": {"r²SCAN+rVV10": 23.9, "r²SCAN": 24.6, "PBEsol": 25.0, "LDA": 23.5}, "static_permittivity_normal_to_the_film": {"r²SCAN+rVV10": 25.1, "r²SCAN": 25.9, "PBEsol": 26.4, "LDA": 24.6}, "static_permittivity_11_22_33": {"r²SCAN+rVV10": [20.5, 24.9, 26.2], "r²SCAN": [21.0, 25.8, 26.8], "PBEsol": [21.7, 26.7, 26.7], "LDA": [20.4, 25.0, 25.1]}, "mean_optical_permittivity": {"r²SCAN+rVV10": 5.28, "r²SCAN": 5.25, "PBEsol": 5.78, "LDA": 5.77}, "e33_C_per_m2": {"r²SCAN+rVV10": -2.44, "r²SCAN": -2.13, "PBEsol": -2.29, "LDA": -2.65}, "e31_C_per_m2": {"r²SCAN+rVV10": -1.24, "r²SCAN": -1.38, "PBEsol": -1.14, "LDA": -0.96}, "e32_C_per_m2": {"r²SCAN+rVV10": -2.06, "r²SCAN": -2.0, "PBEsol": -1.93, "LDA": -1.91}, "e15_C_per_m2": {"r²SCAN+rVV10": -0.14, "r²SCAN": -0.16, "PBEsol": -0.14, "LDA": -0.1}, "e24_C_per_m2": {"r²SCAN+rVV10": 0.74, "r²SCAN": 0.77, "PBEsol": 0.8, "LDA": 0.78}, "d33f_pm_per_V": {"r²SCAN+rVV10": -3.5, "r²SCAN": -3.62, "PBEsol": -3.38, "LDA": -3.22}, "C11_C22_C33_GPa": {"r²SCAN+rVV10": [420, 391, 347], "r²SCAN": [405, 394, 362], "PBEsol": [406, 379, 338], "LDA": [436, 395, 335]}, "C23_C13_C12_GPa": {"r²SCAN+rVV10": [126, 130, 179], "r²SCAN": [129, 126, 169], "PBEsol": [127, 131, 176], "LDA": [132, 144, 196]}, "C44_C55_C66_GPa": {"r²SCAN+rVV10": [91, 100, 137], "r²SCAN": [89, 94, 132], "PBEsol": [84, 94, 131], "LDA": [89, 103, 140]}, "gap_eV": {"r²SCAN+rVV10": 1.78, "r²SCAN": 1.75, "PBEsol": 1.43, "LDA": 1.4, "HSE06": 2.41}, "lattice_constants_A": {"r²SCAN+rVV10": [5.22, 5.025, 5.041], "r²SCAN": [5.233, 5.038, 5.059], "PBEsol": [5.206, 5.016, 5.03], "LDA": [5.165, 4.981, 4.987]}, "what_explains_them_in_r²SCAN+rVV10": {"angles_deg": [88.5, 88.6, 88.7], "volume_per_cation_site_A3": 33.03, "density_g_per_cm3": 6.17, "by_element": {"Zr": {"coordination": 6.7, "bond_A": 2.131, "bader_charge_e": 2.65, "mean_born_charge_e": 5.33, "shift_against_O_pm_per_MV_per_cm": 0.86, "shift_against_O_pm_per_percent_of_strain": -1.61}, "O": {"coordination": 3.4, "bond_A": 2.13, "bader_charge_e": -1.34, "mean_born_charge_e": -2.71}}, "mean_stress_in_the_plane_GPa": -8.3, "anions'_mean_polar_shift_A": 0.314, "vacancies'_and_guest_anions'_sites": [{"what": "anion vacancy", "bonded_sites": ["Zr", "Zr", "Zr", "Zr"]}], "effective_polar_frequency_per_cm": 322, "ions'_part_of_the_permittivity_33": {"linear": 21.0, "between fields of ±1 MV/cm": 21.0}, "with_the_ions_clamped": {"e33_C_per_m2": 0.67, "C33_GPa": 431}, "ions'_part_of_e33_C_per_m2": {"linear": -3.1, "between strains of ±0.5%": -3.11}}}, "tetragonal (P4₂/nmc)": {"orientation": "It has its fourfold axis at about 55° to the film's normal.", "mean_static_permittivity": {"r²SCAN+rVV10": 47.8, "r²SCAN": 52.2, "PBEsol": 51.9, "LDA": 40.4}, "static_permittivity_normal_to_the_film": {"r²SCAN+rVV10": 66.8, "r²SCAN": 73.7, "PBEsol": 73.3, "LDA": 51.8}, "static_permittivity's_principal_values": {"r²SCAN+rVV10": [18.2, 39.9, 85.4], "r²SCAN": [17.8, 42.9, 95.9], "PBEsol": [19.6, 42.9, 93.3], "LDA": [20.3, 37.0, 63.7]}, "mean_optical_permittivity": {"r²SCAN+rVV10": 5.29, "r²SCAN": 5.24, "PBEsol": 5.81, "LDA": 5.88}, "gap_eV": {"r²SCAN+rVV10": 1.54, "r²SCAN": 1.55, "PBEsol": 1.12, "LDA": 0.98, "HSE06": 2.21}, "lattice_constants_A": {"r²SCAN+rVV10": [5.204, 5.061, 5.063], "r²SCAN": [5.242, 5.078, 5.079], "PBEsol": [5.184, 5.049, 5.05], "LDA": [5.107, 5.006, 5.007]}, "share_of_Hf_and_Zr_with_eight_bonds_of_those_that_vacancies_allow": {"r²SCAN+rVV10": 1.0, "r²SCAN": 1.0, "PBEsol": 1.0, "LDA": 1.0}, "what_explains_them_in_r²SCAN+rVV10": {"angles_deg": [87.9, 88.6, 88.5], "volume_per_cation_site_A3": 33.29, "density_g_per_cm3": 6.122, "by_element": {"Zr": {"coordination": 6.6, "bond_A": 2.148, "bader_charge_e": 2.66, "mean_born_charge_e": 5.4, "shift_against_O_pm_per_MV_per_cm": 2.29}, "O": {"coordination": 3.3, "bond_A": 2.147, "bader_charge_e": -1.35, "mean_born_charge_e": -2.74}}, "mean_stress_in_the_plane_GPa": -3.3, "anions'_mean_tetragonal_shift_along_a_b_c_A": [0.26, 0.0, 0.0], "vacancies'_and_guest_anions'_sites": [{"what": "anion vacancy", "bonded_sites": ["Zr", "Zr", "Zr", "Zr"]}], "effective_polar_frequency_per_cm": 213, "ions'_part_of_the_permittivity_33": {"linear": 56.9, "between fields of ±1 MV/cm": 57.3}}}, "monoclinic (P2₁/c)": {"not_found": "It distorted past our own limits for counting it as that phase. It ended 0.26 Å rms from the pure monoclinic phase, with 0 atoms over 0.7 Å from its sites, and 49% of the way to the tetragonal phase."}}, "changes": {"from": "ZrO2 with uncompensated vacancies on 1.56% of the O sites, as a (111) film at 0% biaxial strain", "the polar phase's static permittivity normal to the film": {"r²SCAN+rVV10": -0.1, "r²SCAN": 0.0, "PBEsol": -0.1, "LDA": -0.1, "methods_agree_on_the_sign": "too close to tell"}, "the polar phase's e33, in C/m²": {"r²SCAN+rVV10": -0.6, "r²SCAN": -0.49, "PBEsol": -0.56, "LDA": -0.67, "methods_agree_on_the_sign": "yes"}, "the polar phase's d33 with its plane clamped, in pm/V": {"r²SCAN+rVV10": -1.24, "r²SCAN": -1.29, "PBEsol": -1.28, "LDA": -1.32, "methods_agree_on_the_sign": "yes"}, "the tetragonal phase's static permittivity normal to the film, with its fourfold axis at about 55° to the film's normal": {"r²SCAN+rVV10": 16.9, "r²SCAN": 16.3, "PBEsol": 20.3, "LDA": 10.5, "methods_agree_on_the_sign": "yes"}}, "r²SCAN+rVV10_structure_of_the_polar_phase": {"cell_A": [[10.439, 0.129, 0.135], [0.11, 10.049, 0.135], [0.11, 0.129, 10.08]], "fractional_positions": {"Zr": "0.9847 0.9940 0.9983; 0.9842 0.9920 0.5006; 0.0166 0.7575 0.7513; 0.0164 0.7582 0.2503; 0.9846 0.4921 0.0006; 0.9849 0.4920 0.4986; 0.0156 0.2575 0.7516; 0.0159 0.2578 0.2511; 0.7637 0.9895 0.7516; 0.7650 0.9901 0.2485; 0.7375 0.7614 0.9979; 0.7332 0.7595 0.5011; 0.7648 0.4898 0.7489; 0.7650 0.4896 0.2493; 0.7334 0.2604 0.0004; 0.7339 0.2588 0.5006; 0.4850 0.9925 0.9993; 0.4852 0.9921 0.4994; 0.5162 0.7586 0.7514; 0.5168 0.7583 0.2499; 0.4852 0.4936 0.9997; 0.4851 0.4924 0.4989; 0.5161 0.2587 0.7514; 0.5155 0.2583 0.2512; 0.2646 0.9892 0.7488; 0.2651 0.9892 0.2493; 0.2336 0.7592 0.0003; 0.2339 0.7596 0.5000; 0.2652 0.4892 0.7489; 0.2651 0.4896 0.2492; 0.2340 0.2601 0.0007; 0.2340 0.2593 0.5001", "O": "0.8807 0.8526 0.6305; 0.8689 0.8529 0.3744; 0.8826 0.8509 0.1157; 0.9327 0.5896 0.8177; 0.8143 0.5865 0.5644; 0.9352 0.5857 0.3123; 0.8135 0.5866 0.0651; 0.8696 0.3540 0.8749; 0.8822 0.3528 0.6245; 0.8690 0.3535 0.3752; 0.8816 0.3530 0.1245; 0.9343 0.0821 0.8117; 0.8142 0.0858 0.5624; 0.9358 0.0845 0.3119; 0.8142 0.0883 0.0658; 0.6198 0.8952 0.8736; 0.6310 0.8954 0.6237; 0.6181 0.8944 0.3730; 0.6332 0.8955 0.1237; 0.6894 0.6652 0.8119; 0.5632 0.6618 0.5648; 0.6858 0.6613 0.3167; 0.5638 0.6640 0.0612; 0.6184 0.3968 0.8736; 0.6320 0.3955 0.6244; 0.6179 0.3937 0.3736; 0.6316 0.3958 0.1246; 0.6864 0.1645 0.8163; 0.5632 0.1620 0.5650; 0.6861 0.1610 0.3156; 0.5632 0.1622 0.0647; 0.3682 0.8548 0.8751; 0.3818 0.8522 0.6242; 0.3693 0.8535 0.3748; 0.3823 0.8531 0.1239; 0.4357 0.5861 0.8124; 0.3135 0.5861 0.5639; 0.4353 0.5859 0.3120; 0.3142 0.5872 0.0652; 0.3690 0.3542 0.8750; 0.3821 0.3526 0.6238; 0.3689 0.3541 0.3751; 0.3818 0.3530 0.1242; 0.4349 0.0859 0.8129; 0.3140 0.0865 0.5656; 0.4348 0.0860 0.3134; 0.3141 0.0870 0.0650; 0.1135 0.8916 0.8737; 0.1322 0.8953 0.6242; 0.1178 0.8945 0.3736; 0.1323 0.8957 0.1242; 0.1876 0.6612 0.8160; 0.0625 0.6620 0.5642; 0.1857 0.6621 0.3156; 0.0645 0.6610 0.0658; 0.1177 0.3946 0.8733; 0.1317 0.3943 0.6247; 0.1182 0.3943 0.3737; 0.1322 0.3958 0.1249; 0.1851 0.1603 0.8169; 0.0635 0.1612 0.5651; 0.1864 0.1618 0.3157; 0.0629 0.1647 0.0638"}}, "run_times": ["one phase's search with PET-MAD, and its r²SCAN+rVV10 relaxations in our DFT code, 3 runs (96 atoms): 53 to 91 s each on 4 vCPUs (AMD EPYC).", "r²SCAN+rVV10 single points in our DFT code with a vacancy on each distinct site, and relaxations with steps from PET-MAD, 3 runs (95 atoms): 290 to 429 s each on 4 vCPUs (AMD EPYC).", "one phase's r²SCAN+rVV10 relaxations in our DFT code as a clamped film, with starts and steps from PET-MAD, 3 runs (95 atoms): 168 to 1,004 s each on 8 vCPUs (AMD EPYC, Intel Xeon).", "r²SCAN+rVV10 relaxations and responses to fields and strains, for 2 phases, in our DFT code (95 atoms): 7,060 s on 16 vCPUs (Intel Xeon).", "the phases relaxed again in r²SCAN, in our DFT code, with steps from PET-MAD (95 atoms): 569 s on 8 vCPUs (Intel Xeon).", "r²SCAN relaxations and responses to fields and strains, for 2 phases, in our DFT code (95 atoms): 995 s on 16 vCPUs (AMD EPYC).", "the phases relaxed again in PBEsol, in our DFT code, with steps from PET-MAD (95 atoms): 335 s on 8 vCPUs (Intel Xeon).", "PBEsol relaxations and responses to fields and strains, for 2 phases, in our DFT code (95 atoms): 1,153 s on 16 vCPUs (Intel Xeon).", "the phases relaxed again in LDA, in our DFT code, with steps from PET-MAD (95 atoms): 184 s on 8 vCPUs (AMD EPYC).", "LDA relaxations and responses to fields and strains, for 2 phases, in our DFT code (95 atoms): 1,244 s on 16 vCPUs (Intel Xeon Platinum 8488C).", "HSE06 single points in our DFT code, with a search for lower electronic states (95 atoms): 654 s on 16 vCPUs (Intel Xeon)."]}